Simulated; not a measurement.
{"formula": "PtAg", "space_group": "R-3m", "property": "surface energy and work function", "of": {"face": "(1 0 -1 1)", "terminations": ["Pt, with Ag at 1.19 Å beneath it as cut", "Ag, with Pt at 1.19 Å beneath it as cut"]}, "method": {"name": "r²SCAN on a slab", "program": "dft", "known_error": "In our r²SCAN tests, work functions were 0.2 eV too low on average and up to 0.7 (37 faces of 16 crystals), and five elements' mean surface energies within 21% of measurement; compounds' are untested."}, "notes": ["The surface stress is rough: in our test on one face of a metal, it went from 0.8 to 1.9 N/m with the mesh and the thickness.", "The cut breaks 22.3 Pt–Ag (2.87 Å), 14.9 Ag–Ag (2.79 Å) and 14.9 Pt–Pt (2.79 Å) bonds per nm², for the two new faces together.", "The slab's two sides differ, so its energy and stress are their means, and any pair of numbers is in the order of the terminations.", "The slab is bare and stoichiometric. A learned potential (PET-OMat) chose its cut and starting positions, from which r²SCAN relaxed it, with its middle held. A reconstruction may have been missed, and no other thickness was tried.", "The values leave out spin–orbit coupling."], "values": {"mean_surface_energy_J_per_m2": 1.63, "work_function_eV": [5.17, 4.42], "mean_tensile_surface_stress_averaged_over_directions_N_per_m": 1.1, "outer_atoms_move_out_from_slab_middle_A": [{"Pt": -0.26}, {"Ag": 0.02}]}, "structure": {"cell": {"a": 2.791, "c": 14.241}, "sites": [["Pt", "3a", 0, 0, 0], ["Ag", "3b", 0, 0, 0.5]], "relaxed_in": "r²SCAN", "starting_structure": "a calculated one from the Materials Project", "slab": {"atoms": 14, "thickness_A": 16.7, "surface_cell": {"a": 2.79, "b": 5.01, "gamma": 106.2}}}, "ground_state": {"method": "r²SCAN", "program": "dft", "energy_above_hull_meV_per_atom": 0, "magnetic_order": "none"}, "notes_on_the_results": {"notes": ["Another cut of this face gives 1.53 J/m²."]}, "run_times": {"this_property": ["The learned potential PET-OMat, first guess at the structure, which DFT may not use (2 atoms): 8 s on 4 vCPUs (AMD EPYC).", "The learned potential PET-OMat, screening and relaxations of candidate slabs, 3 runs (at most 112 atoms): from 18 s (1 face) to 70 s (12 faces) on 16 vCPUs, summing to 2.1 min.", "r²SCAN relaxation in a fixed cell, 3 runs (cell with vacuum, 4 steps): from 30 s (14 atoms, 104 k-points) to 70 s (28 atoms, 52 k-points) on 16 vCPUs (Intel Xeon), summing to 2.6 min.", "r²SCAN relaxation in a fixed cell (6 atoms, 169 k-points, cell with vacuum, 3 steps): 16 s on 4 vCPUs (Intel Xeon).", "r²SCAN single point, 3 runs (cell with vacuum): from 40 s (14 atoms, 220 k-points) to 1.8 min (28 atoms, 120 k-points) on 16 vCPUs (Intel Xeon), summing to 4.1 min.", "r²SCAN single point, 5 runs: from 24 s (6 atoms, 400 k-points, cell with vacuum) to 2.1 min (4 atoms, 3,360 k-points) on 4 vCPUs (Intel Xeon), summing to 5.5 min.", "Together these used 2.7 vCPU-hours.", "These runs were for 4 cuts of its faces together."]}}